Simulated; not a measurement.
{"formula": "C20H14N2O2", "space_group": "P2_1/c", "property": "refractive index and optical absorption", "method": {"name": "r²SCAN+rVV10 by independent particles, moved to HSE06's gap, without excitons, local fields, phonons or spin–orbit coupling", "program": "dft", "known_error": "In our tests on three crystals of molecules or rare-gas atoms the refractive index was 6 to 9% too high, partly because their relaxed cells are denser than the measured ones."}, "notes": ["Local fields, which are strong in a molecule or a molecular ion, would lower the index most along its bonds, and can halve the birefringence, though they hardly changed a carbonate's.", "The onsets rest on HSE06's gap, which is too narrow in such crystals, and leave out excitons, which lower a real edge and so take back much of that error, or reverse it. In our two tests, that gap lay 0.3 and 0.4 eV above the measured edge of absorption.", "Coordinates of k are in the reciprocal axes of the conventional cell."], "caution": "The crystal's structure or ground state is in some doubt; see the notes after the results.", "structure": {"cell": {"a": 10.744, "b": 4.233, "c": 16.043, "beta": 95.71}, "sites": [["C", "4e", 0.0516, 0.0586, 0.0217], ["C", "4e", 0.144, 0.2541, 0.4841], ["C", "4e", 0.1891, 0.5545, 0.782], ["C", "4e", 0.2112, 0.4939, 0.8695], ["C", "4e", 0.2506, 0.1427, 0.5351], ["C", "4e", 0.2703, 0.7591, 0.2428], ["C", "4e", 0.3191, 0.6244, 0.9156], ["C", "4e", 0.3362, 0.5463, 0.0016], ["C", "4e", 0.3758, 0.6277, 0.2894], ["C", "4e", 0.4009, 0.6845, 0.3739], ["H", "4e", 0.067, 0.0179, 0.0887], ["H", "4e", 0.0476, 0.2112, 0.278], ["H", "4e", 0.262, 0.2105, 0.6007], ["H", "4e", 0.2515, 0.7147, 0.1762], ["H", "4e", 0.4175, 0.6348, 0.0401], ["H", "4e", 0.4381, 0.0213, 0.7574], ["H", "4e", 0.4829, 0.5839, 0.409], ["O", "4e", 0.0877, 0.075, 0.239], ["N", "4e", 0.1266, 0.1877, 0.4029]], "relaxed_in": "r²SCAN+rVV10", "starting_structure": "a measured one from the Crystallography Open Database"}, "values": {"refractive_index_at_long_wavelengths": 2.02, "electronic_permittivity": 4.09, "refractive_index_at_589_nm": 2.3, "refractive_index_at_589_nm_by_polarisation": {"at 43° from a": 2.09, "along b": 2.1, "at 37° from c": 2.67}, "birefringence_at_long_wavelengths": 0.348, "birefringence_at_589_nm": 0.573, "abbe_number": null, "onset_of_direct_absorption_at_1_per_μm_eV": 2.55, "onset_above_band_gap_eV": 0.33, "onset_of_direct_absorption_at_10_per_μm_eV": 2.55, "direct_absorption_at_589_nm_per_μm": 0, "efficiency_of_an_ideal_solar_cell_0.5_μm_thick_by_direct_absorption_percent": 9.1}, "ground_state": {"method": "r²SCAN+rVV10", "program": "dft", "energy_above_hull_meV_per_atom": 203, "magnetic_order": "none"}, "notes_on_the_results": {"notes": ["Every transition is moved up by 0.62 eV, which makes the least direct gap 2.55 eV, as in HSE06. The band gap in HSE06 is 2.23 eV, and without phonons nothing is absorbed between the two.", "The transition across r²SCAN+rVV10's least direct gap, at a point near k = (0.48, 0.47, 0.03), is weak: its Kane energy 2|p|²/m is 0.87 eV, as a mean over polarisations. Several states lie at each end, and the Kane energy is summed over those at one end. The first transition at that point whose mean Kane energy is 1 eV or more lies 1.07 eV higher. But absorption is strong just above that gap, so the transition across the least direct gap doesn't describe the edge.", "Some polarisation reaches 1 per μm at 2.55 eV, and at 2.81 eV all of them do, a spread of 0.26 eV. The first polarisation lies at 36° from c and the last at 31° from a, 79° apart.", "Up to 10 eV, the mean ε₂, smoothed by 0.1 eV, has 7 peaks, of which the lowest in energy and the most prominent are 4.4 at 2.7 eV, 6.7 at 3.6 eV, 5.1 at 5.1 eV and 2.1 at 6.1 eV.", "The mean index rises by 1.3017 from 656 to 486 nm, for an Abbe number of 1.0, which doesn't count, since the crystal absorbs at or near those wavelengths.", "Sunlight (AM1.5G) offers 10.2 mA/cm² above the band gap of 2.23 eV, of which a film 500 nm thick on a mirror, with no reflection at its front, absorbs 5.2 by direct transitions. With only the radiative loss of a perfect absorber with that gap, a film's efficiency would be 9.1%. With so indirect a gap a real film also absorbs with a phonon's help, as silicon does, and could be far more efficient.", "The remaining notes are on the crystal's structure and ground state.", "Its volume ends 6% smaller and its cell's b ends 9% shorter than in the measured structure from which it began. The calculation leaves out thermal and zero-point expansion.", "In our tests on crystals of molecules, so narrow a gap in r²SCAN+rVV10 was typically 25 to 40% narrower than HSE06's, which may itself be too narrow."]}, "run_times": {"this_property": ["HSE06 single point with band energies (76 atoms, 18 k-points, bands at 7 k-points): 42 s on 32 vCPUs (Intel Xeon).", "r²SCAN+rVV10 single point with independent-particle optics (76 atoms, 30 k-points, 295 bands, k·p interpolation between the k-points): 30 s on 16 vCPUs (AMD EPYC).", "r²SCAN+rVV10 single point with independent-particle optics (76 atoms, 30 k-points, 1 k-point for the optics, 97 empty bands): 38 s on 16 vCPUs (Intel Xeon).", "Together these used 41 vCPU-minutes."]}}